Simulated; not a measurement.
{"series": "the O 1s line of O that is bonded to two Hf and two In at an interface, from that of the amorphous In₂O₃ there, by the stack", "what_changes": "the stack, and the atom's own place and strain", "about": "These values are gathered from the members' own records, and the series may have further members that aren't given here. A pair of members is compared in the methods that have both. The methods disagree on it if two put it in opposite orders, each by more than any stated margin, and it's otherwise too close to tell if one is within that margin. Signs are counted likewise. A percentage is null where the mean size is within the margin. Agreement between methods doesn't show that they're right.", "quantities": [{"quantity": "its shift, in eV", "methods_and_checks": ["XPS binding energies by ΔSCF in VASP 6.6.1, with plane waves to 420 eV and PAW potentials, in the screened hybrid HSE06, the meta-GGA r²SCAN and the GGA PBEsol, each self-consistent. A binding energy is the total energy with one core electron taken from one atom, less the ground state's, with the atoms held. The valence electrons relax about the hole. The hole is spherical and has no spin, and the other core electrons are frozen, so there are no multiplets, spin–orbit splittings, satellites or widths. The structures were relaxed beforehand in our DFT code's HSE06. The runs have the one k-point (¼, ¼, ¼). The electron leaves the cell, and the hole's periodic images are removed by this study's own solution of Komsa and Pasquarello's model, with the layers' calculated optical permittivities. That leaves a lone hole at its nearest interface, with the thick layer on each side going on for ever, and with any layer of under 8.5 Å between them as it is. No layer has free carriers. Each binding energy is calculated as a difference from the same line in a gas, and put on an absolute scale by the measured O 1s at 539.9 eV in H₂O (as given in Huang, J. Chem. Theory Comput., 20, 7990, 2024). A shift uses no measured value. The valence edge of amorphous In₂O₃ is its bulk's, at the layer's middle in the clean stack, in each functional's own bands, and a crystal's includes spin–orbit coupling. Its distance from this cell's last filled level is our DFT code's, with r²SCAN's for PBEsol. A measurement from the Fermi level is higher by that level's height over the edge. Against measurements, this study's HSE06 values (r²SCAN's at metals) were off on average by 0.32 eV (28.4%) in 55 shifts of atoms at interfaces or defects (with the right sign in 50 of the 51 of 0.3 eV or more), 0.33 eV (12.1%) in 16 shifts between layers (with the right sign in 16 of the 16 of 0.3 eV or more) and 0.42 eV (42% of a typical shift of 1 eV) in 38 lines counted from another element's or from a metal's Fermi level. Our marks are 25% with nine right signs in ten for each of the first two groups, and 0.5 eV for the third. By those, the first misses. Without GeO₂'s values, whose miss led us to change Ge's PAW file, the first group was 0.29 eV (26.6%) off, and the first misses. 49 more measured values have no calculated one. A measured peak's assignment to a bonding is itself often inferred, and some were measured on another shell, as Ga's and Ge's 3d. Of the shifts in the first two groups, O's 12 were 0.50 eV (32.1%) off. As a test of the frozen core, HSE06's shifts between gas molecules were set against all-electron ΔSCF in PySCF: O 1s was, on average over 15 shifts, 0.02 eV (1%) off. Each value is one atom's, in one small model, and atoms of one bonding differ by a few tenths of an eV in a glass. The core is frozen but for the hole."], "members": [{"member": "O182 in a stack of amorphous HfO₂ on amorphous In₂O₃, 0.3 Å into the amorphous In₂O₃ from interface 2", "HSE06": 0.32, "r²SCAN": 0.32, "PBEsol": 0.3}, {"member": "O56 in a stack of amorphous HfO₂ on amorphous In₂O₃, 1.0 Å into the amorphous HfO₂ from interface 1", "HSE06": 0.34, "r²SCAN": 0.34, "PBEsol": 0.37}], "agreement": {"margin": 0.1, "all methods": {"on_each_member's_sign": {"agree": 2, "disagree": 0}, "on_each_pair's_order": {"agree": 0, "disagree": 0, "too_close_to_tell": 1}}, "r²SCAN against HSE06": {"on_each_member's_sign": {"agree": 2, "disagree": 0}, "on_each_pair's_order": {"agree": 0, "disagree": 0, "too_close_to_tell": 1}, "mean_difference": 0.0, "mean_absolute_difference_as_percent_of_the_mean_size": 0.0, "mean_absolute_difference_in_changes_between_members_as_percent_of_their_mean_size": null}, "PBEsol against HSE06": {"on_each_member's_sign": {"agree": 2, "disagree": 0}, "on_each_pair's_order": {"agree": 0, "disagree": 0, "too_close_to_tell": 1}, "mean_difference": 0.005, "mean_absolute_difference_as_percent_of_the_mean_size": 7.6, "mean_absolute_difference_in_changes_between_members_as_percent_of_their_mean_size": null}}}]}